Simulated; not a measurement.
{"formula": "AlTaO4", "space_group": "Pbcn", "property": "point defect", "of": {"defect": "Al on Ta's site"}, "method": {"name": "HSE06 supercell at one k-point, with the atoms held where r²SCAN left them after a search in PBEsol, and corrected for its size", "program": "VASP 6.6.1, with our DFT code for the band gap and the permittivities, and pydefect 0.10.1 for the correction", "known_error": "This sort of defect wasn't checked systematically, but donors' levels deeper than 0.1 eV were 0.3 eV from measured ones on average, and anion vacancies' 0.5 eV; it binds localised holes less deeply than our study in r²SCAN, by up to 2 eV in the widest gaps."}, "notes": ["Charges from +2 to −2 were calculated, in a supercell of 96 atoms whose images lie 9.5 Å apart. There, at one mean-value k-point, away from Γ, VASP relaxed 16 defect structures with PBEsol, and then, with r²SCAN, the best at each charge that the defect held. A relaxation stops, often at its first step in the second functional, once it is predicted to gain under 4 meV more in the first or 8 meV in the second, and that gain is counted. One that runs out of steps may have up to 50 meV left. The size correction (after Kumagai and Oba) uses a static permittivity of 17 to 46 by axis.", "Each charge's spin was chosen in PBEsol, at a k-point that splits degenerate levels, so a higher one may be the true one. Only the nearest neighbours are listed, so longer bonds may be left out.", "The remaining notes are on the crystal's structure and ground state.", "In a wide-gap oxide of Ti, V, Nb, Ta, Mo or W, the gap in r²SCAN is typically 0 to 15% below the measured edge of absorption, by our tests."], "caution": "Some of these results are doubtful; see the notes after them.", "values": {"host_band_gap_eV": 4.96, "stable_charges": null, "transition_levels": [{"charges": "+1/0", "above_valence_band_eV": null, "below_conduction_band_eV": null}, {"charges": "0/-1", "above_valence_band_eV": 1.03, "below_conduction_band_eV": 3.93}, {"charges": "-1/-2", "above_valence_band_eV": 1.25, "below_conduction_band_eV": 3.71}]}, "structure": {"cell": {"a": 4.473, "b": 11.286, "c": 4.759}, "sites": [["Al", "4c", 0, 0.0651, 0.25], ["Ta", "4c", 0, 0.3319, 0.25], ["O", "8d", 0.2261, 0.1873, 0.081], ["O", "8d", 0.2329, 0.0573, 0.5771]], "relaxed_in": "r²SCAN", "starting_structure": "a measured one from the Crystallography Open Database"}, "ground_state": {"method": "r²SCAN", "program": "our DFT code", "energy_above_hull_meV_per_atom": 0, "magnetic_order": "none"}, "notes_on_the_results": {"notes": ["VASP then ran HSE06 on five of the defect's structures and on the perfect cell, with the atoms held. Those are the states that were stable in r²SCAN or might become so, and the hybrid hasn't tested any other charge. The valence-band top is the perfect cell's highest level, moved by r²SCAN's step from its k-point to the true top, and the gap of 5.0 eV is HSE06's by our DFT code. These values leave out spin–orbit coupling, which narrows the ground state's gap by 0.02 eV.", "The study in r²SCAN has these doubts. At a charge of +1, but for the move of the valence-band top to HSE06's, holes are bound hardly more deeply than in the perfect crystal, if at all, and may lie on the host. So that charge isn't counted. By this method a hole also traps itself in the perfect crystal, by 0.70 eV, so no more than the rest of its depth binds it to the defect. Whether a charge more positive than 0 is stable isn't known, since that turns on an energy that this method can't give. The hybrid ran only on its structures, so a level beside a charge of +1 isn't settled here either.", "As the Fermi level rises through the gap, the defect's charge seems to go from +1 to 0, then −1, then −2. (+1/0) isn't settled, and came out 0.60 eV above the valence-band top and 4.36 eV below the conduction-band bottom. (0/−1) lies 1.03 eV above the valence-band top and 3.93 eV below the conduction-band bottom. (−1/−2) lies 1.25 eV above the valence-band top and 3.71 eV below the conduction-band bottom.", "Counting from the valence-band top, the study from r²SCAN's energies, in the same gap, has (+1/0) at 0.16 eV; (0/−1) unsettled at 0.76 eV; (−1/−2) at 1.76 eV. That study's energy at a charge of −1 isn't plain r²SCAN's, whose self-interaction tends to spread a carrier. The trapped hole's energy is taken from its orbital, as calculated in the same structure without that carrier. Not all of that study's levels are settled.", "At a charge of −2, it has 6 O at 1.87 to 2.07 Å, where Ta had 6 O at 1.91 to 2.08 Å. At a charge of −1, with one unpaired electron and 79% of the atoms' spin on one O, it has 6 O at 1.85 to 2.04 Å, where Ta had 6 O at 1.91 to 2.08 Å. At a charge of 0, with two unpaired electrons and 75% of the atoms' spin on two O, it has 6 O at 1.92 to 1.97 Å, where Ta had 6 O at 1.91 to 2.08 Å. At a charge of +1, with one unpaired electron and 89% of the atoms' spin on two O, it has 6 O at 1.78 to 2.09 Å, where Ta had 6 O at 1.91 to 2.08 Å, and lies 0.5 Å off the site, and one O atom has moved 0.9 Å towards the defect's site.", "At a charge of +1, HSE06 leaves a force of 1.5 eV/Å, net of any in the perfect cell, on an atom, so that state might gain up to some tenths of an eV by relaxing. With self-interaction taken out, the study in r²SCAN traps a hole 1.76 eV from the valence-band top, at a charge of −1. Methods can differ by half an eV or more on such a carrier, even on one structure.", "The charge −1 is stable by only 0.11 eV, which is within this method's error, so it may not be stable at all. In such a compound of Ta, HSE06's gap may be too wide as well as too narrow, and the levels' depths err with it."]}, "run_times": {"this_property": ["Our DFT code, r²SCAN single point (24 atoms, 40 k-points): 12 s on 4 vCPUs (Intel Xeon Platinum 8259CL).", "Our DFT code, HSE06 single point with band energies (24 atoms, 30 k-points, bands at 3 k-points): 61 s on 16 vCPUs (AMD EPYC).", "Our DFT code, r²SCAN single point with band energies (24 atoms, 108 k-points, bands at 4 k-points): 14 s on 4 vCPUs (AMD EPYC).", "Our DFT code, r²SCAN DFPT Γ-point phonons, permittivity and Born charges with their ground state (24 atoms, 40 k-points, further k-points of its own for the field's response): 39 s on 16 vCPUs (AMD EPYC).", "pydefect, finite-size charge corrections, 27 runs: 2 to 10 s each on 4 vCPUs, summing to 1.7 min.", "Its runs, timed or not, include those on the perfect crystal, and the semilocal search for the defect's structures."]}}